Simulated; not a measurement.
{"formula": "Mn3Ir4Ga", "space_group": "Pmmm", "property": "orbital make-up of the electronic states", "method": {"name": "r²SCAN, with Löwdin's projections of the states", "program": "our DFT code", "known_error": "In our tests on 61 crystals, our DFT code and VASP agreed within 0.05 eV on a centre and 1 point on a share nine times in ten, but another choice of orbitals often changes a share by 10 to 60% of itself, and typically moves a centre by 0.1 eV, or by 0.3 for an early metal's d and 0.7 for a metal's p."}, "notes": ["Our DFT code projects the states on free atoms' orbitals, made orthogonal by Löwdin's method, and our own script averages over energy, so counts and shares are approximate.", "A shell's centre is the mean energy of the middle 80% of its filled states, over all its element's atoms, and its marks are the means around their 10% and 90% points. Its count includes its share of the bonds, so a formally empty shell has one too.", "Energies are from the Fermi level, and states are counted down to −12 eV, or −17 for Ga 4s and Ga 4p. A shell may have gaps between its marks, so its centre is a mean and needn't be a level. Weight in a distant band can pull a mark far out, and the centre too.", "Densities of states are of both spins, and are converged to about 5%, except beside narrow peaks and in dips. Those at the Fermi level are averaged over about 0.1 eV, so beside a steep edge they take in its tail.", "The rest of the states lies in shells that aren't named, such as most elements' outer s, or in no orbital, as between the atoms. Most metals' empty p shells aren't projected on, so their neighbours' counts and shares take in part of that weight.", "These states are calculated without spin–orbit coupling, which would split Ir 5d.", "The remaining notes are on the crystal's structure and ground state.", "r²SCAN can give a metal moments that are too large, or that the real one lacks, and can choose the wrong order.", "r²SCAN's large moments on Mn made several metals' volumes over 5% too large in our tests."], "caution": "The crystal's structure or ground state is in some doubt; see the notes after the results.", "values": {"filled_shells": {"Mn 3d": {"electrons_per_atom": 5.5, "centre_eV": -2.93, "lower_mark_eV": -5.2, "upper_mark_eV": -1.1}, "Ir 5d": {"electrons_per_atom": 8.1, "centre_eV": -3.19, "lower_mark_eV": -5.5, "upper_mark_eV": -1.0}, "Ga 4s": {"electrons_per_atom": 1.1, "centre_eV": -8.08, "lower_mark_eV": -10.4, "upper_mark_eV": -3.2}, "Ga 4p": {"electrons_per_atom": 2.4, "centre_eV": -4.74, "lower_mark_eV": -8.0, "upper_mark_eV": -1.5}}, "states_at_the_fermi_level_per_eV_per_atom": 0.47, "mean_states_per_eV_per_atom_in_ranges_from_the_fermi_level": {"−1.5 to 0 eV": 0.79, "−0.3 to 0 eV": 0.51, "0 to 0.3 eV": 0.4, "0 to 1.5 eV": 0.46}, "shares_at_the_fermi_level_percent": {"Ir 5d": 59, "Mn 3d": 33, "Ga 4p": 1, "the rest": 6}, "states_at_the_fermi_level_per_eV_per_atom_of_its_element": {"Mn 3d": 0.42, "Ir 5d": 0.56, "Ga 4s": 0.016, "Ga 4p": 0.047}}, "structure": {"cell": {"a": 3.059, "b": 4.262, "c": 8.533}, "sites": [["Mn", "1a", 0, 0, 0], ["Mn", "2r", 0, 0.5, 0.248], ["Ir", "1f", 0.5, 0.5, 0], ["Ir", "1h", 0.5, 0.5, 0.5], ["Ir", "2s", 0.5, 0, 0.2549], ["Ga", "1c", 0, 0, 0.5]], "relaxed_in": "r²SCAN", "starting_structure": "a calculated one from the Alexandria database"}, "ground_state": {"method": "r²SCAN", "program": "our DFT code", "energy_above_hull_meV_per_atom": 40, "magnetic_order": "antiferromagnetic"}, "notes_on_the_results": {"notes": ["Within 1.5 eV of the Fermi level the density of states, per eV and atom and averaged over about 0.1 eV, is highest (1.36) at −1.40 eV. Within 1.5 eV of the Fermi level it is lowest (0.29) at +0.45 eV.", "The remaining notes are on the crystal's structure and ground state.", "The crystal's relaxation moved far from the starting structure."]}, "run_times": {"this_property": ["Our DFT code, r²SCAN single point with density of states (16 atoms, 288 k-points, 1,344-point k-mesh for the density of states, spin-polarised): 2.7 min on 16 vCPUs (AMD EPYC)."]}}